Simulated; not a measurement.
{"formula": "KAsP2O8", "space_group": "R-3", "property": "effective masses", "method": {"name": "r²SCAN without spin–orbit coupling or phonons, as the bare bands' conductivity masses, averaged over each edge's carriers at 300 K", "program": "The DFT code and BoltzTraP2 26.3.1", "known_error": "We have no test on bands as narrow as its holes', whose masses depend strongly on the functional, and whose real carriers often hop as small polarons, while in our tests the electrons' masses of 12 semiconductors were 8% off HSE06's."}, "notes": ["A carrier's mass is the harmonic mean over directions.", "The distance to the next band is the least at one k-point, among the states within 0.1 eV of the edge.", "Coordinates of k are in the reciprocal axes of the conventional cell.", "The remaining notes are on the crystal's structure and ground state.", "The gap in r²SCAN is typically 20 to 30% too narrow, by our tests."], "values": {"electron_mass_mₑ": 1.4, "electron_masses_by_direction_mₑ": {"in the ab plane": 1.2, "along c": 1.7}, "electron_density_of_states_mass_mₑ": 1.2, "effective_density_of_conduction_states_at_300_K_per_cm3": 3.4e+19, "conduction_bottom_at": "Γ", "distance_to_the_next_conduction_band_eV": 3.26, "hole_mass_mₑ": 3.3, "hole_masses_by_direction_mₑ": {"in the ab plane": 4.2, "along c": 2.4}, "hole_density_of_states_mass_mₑ": 5.2, "effective_density_of_valence_states_at_300_K_per_cm3": 3e+20, "valence_top_at": "zone-boundary point k = (0, 0, 1.5)", "distance_to_the_next_valence_band_eV": 0.0}, "structure": {"cell": {"a": 4.615, "c": 25.45}, "sites": [["K", "3a", 0, 0, 0], ["As", "3b", 0, 0, 0.5], ["P", "6c", 0, 0, 0.2312], ["O", "6c", 0, 0, 0.2893], ["O", "18f", 0.0008, 0.3714, 0.8756]], "relaxed_in": "r²SCAN", "starting_structure": "a calculated one from the Alexandria database"}, "ground_state": {"method": "r²SCAN", "program": "dft", "energy_above_hull_meV_per_atom": 0, "magnetic_order": "none"}, "notes_on_the_results": {"notes": ["Two bands meet at the valence top, to within 5 meV."]}, "run_times": {"this_property": ["r²SCAN single point with band energies, 2 runs (12 atoms, 64 k-points): 15 s (bands at 46 k-points) and 16 s (bands at 68 k-points) on 4 vCPUs (Intel Xeon).", "r²SCAN single point with band energies, 3 runs (12 atoms, 64 k-points): from 11 s (bands at 225 k-points) to 49 s (bands at 320 k-points) on 16 vCPUs (Intel Xeon), summing to 81 s.", "BoltzTraP2, band interpolation and Boltzmann transport (12 atoms, 5 bands, 307 irreducible k-points): 9 s on 4 vCPUs (AMD EPYC).", "Together these used 24 vCPU-minutes."]}}